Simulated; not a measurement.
{"material": "amorphous SiO₂/largely crystalline HfO₂ with an oxide layer of Be, at 3.6×10¹⁴ cations/cm²", "family": "thinner and thicker dipole layers between amorphous silica and largely crystalline hafnia", "design": {"dopant": "Be", "codopant": null, "share": 50, "cations": 4}, "added_cations_1e14_per_cm2": {"Be": 3.63}, "method": "Learned potentials made this structure. NEP89 quenched the two films, and PET-MAD relaxed them, and then, with every mass set to 25 u, melted the middle of the stack at 5000 K, held it at 3200 K for 4.5 ps, cooled it to 1400 K in 9 ps and then to 100 K, and relaxed it. r²SCAN at 500 eV (PAW, Γ point, dipole correction) then relaxed it for up to 12 steps, towards 0.12 eV/Å. Atoms tagged 0 stayed where the potentials put them, and those tagged 2 moved as one body. The undoped stacks' and crystalline oxides' values were calculated beforehand in the DFT code, with the same PAW files. A threshold shift is the vacuum step of a blank, which is the same stack with a layer of HfO₂, less this stack's. The blank's layer has as many cations as this one. What HSE06 adds to the blank is taken from a blank with eight. No cell was tested for whether bonds still join the silica to the hafnia.", "check_against_measurements": "At this dose the method failed its check. With La, Al and Y, mean shifts from the blank were 0.165 V off, where predicting no shift gives 0.166, though the three came out in the measured order. From the stack with no layer, which wasn't the check's zero, they were 0.05 V off. The measured values were interpolated or scaled from other doses, and the other elements and quantities are unchecked at this one. No measured shift was compared for Be.", "limits": "There is no silicon channel, gate metal or fixed charge, and the layer was put at the interface by hand. The potentials have no explicit long-range electrostatics. PET-MAD's energies favour large dipoles more than r²SCAN's do, so it probably exaggerates differences between layers. The slab's free faces can set its gap. The melt's height is fixed by an assumed volume for each oxide, which the added thickness mostly repeats.", "note": "This is one small glass. Its step scatters from glass to glass by 0.6 to 1.2 V, depending on the layer, so only the mean of many is a prediction. A state's shares are as the DFT code divides it among the atoms, and another division would give other shares.", "zero_of_the_shifts": "The blank only adds HfO₂ to HfO₂, which should shift nothing, yet its vacuum step lies 0.21 ± 0.05 V from that of the stack with no layer, for an unknown cause. So the zero of these shifts is unsure by about that much, and those from the blank were mostly more negative than the measured ones.", "threshold_shift_of_all_cells_V": {"mean": 0.007, "standard_error": 0.064, "cells": 128, "mean_from_the_stack_with_no_layer": 0.22}, "r2SCAN": {"vacuum_step_hafnia_less_silica_eV": -2.732, "slab_gap_eV": 3.171, "highest_filled_state_shares": {"O": 0.95, "Si": 0.03, "Hf": 0.0, "Be": 0.02}, "lowest_empty_state_shares": {"O": 0.4, "Si": 0.0, "Hf": 0.59, "Be": 0.0}, "threshold_shift_V": 1.0, "largest_force_left_eV_per_angstrom": 1.219, "dopants": {"Be": {"effective_coordination_number": 2.88, "oxygen_bond_angstrom": 1.531, "share_of_its_oxygens_on_Si": 0.45, "share_of_its_oxygens_on_Hf": 0.55}}, "Si_O_Si_bridges": 41, "oxygens_on_one_Si": 14, "O_O_bonds": 0}, "structure_from_the_learned_potentials": {"cell_angstrom": [10.5, 10.5, 27.0], "elements": "O O O O Si O O Si Si Si O O Si O O O O Si Si O O O O O Si Si O Si O O O O O Si Si Si O Si Si Si Si O O O O O O Si O O O O O O O O O O Si Si Si O O Si O O Si O O O Si O O O O O Hf O O Hf O O O O Hf O O O O O O O Hf O Hf O Hf O O Hf O O Hf Hf Hf Hf O Hf Hf O O Hf O O Hf O O O O O O Hf Hf O Hf O O O O O Hf Hf Hf O O Hf O Hf O O Hf O O O Be O O Be O Be O Be", "tags": "10110100000110001001000101100101011111111000110110010101111011101001000121111222212212211111221112221112111221121212212121112112121222221221122211111111", "positions_angstrom": [[2.596, 5.444, 10.109], [8.428, 9.501, 7.358], [1.28, 3.243, 9.359], [7.238, 5.516, 13.275], [6.46, 1.243, 5.881], [0.115, 5.376, 10.404], [7.334, 5.438, 5.598], [0.918, 10.482, 6.395], [5.293, 10.36, 8.126], [8.407, 6.592, 6.057], [3.147, 2.494, 5.964], [10.384, 0.731, 14.483], [8.872, 7.806, 10.532], [2.041, 4.934, 5.934], [6.105, 4.55, 7.848], [6.341, 0.931, 7.474], [4.723, 10.151, 9.688], [0.314, 2.493, 8.208], [7.405, 8.448, 8.053], [3.953, 7.749, 10.351], [0.814, 1.424, 7.118], [8.409, 8.034, 5.226], [5.873, 8.886, 7.665], [8.209, 6.335, 10.878], [0.693, 5.272, 6.802], [5.639, 1.245, 13.652], [5.603, 1.875, 12.165], [3.574, 0.929, 6.01], [9.287, 2.164, 8.601], [5.305, 2.775, 9.704], [3.861, 0.274, 7.485], [3.247, 9.704, 12.014], [2.281, 0.068, 5.497], [0.53, 9.318, 9.182], [7.93, 5.117, 11.898], [3.88, 6.176, 10.699], [7.242, 3.806, 11.218], [1.248, 5.019, 9.37], [9.084, 1.326, 9.99], [2.816, 6.128, 13.469], [3.5, 9.307, 10.455], [7.872, 6.982, 7.549], [10.147, 10.115, 5.447], [5.003, 0.852, 5.211], [8.647, 2.546, 13.637], [10.175, 7.984, 9.524], [0.218, 3.897, 7.467], [9.767, 2.949, 12.59], [1.996, 9.464, 9.85], [9.927, 5.966, 6.031], [1.153, 6.205, 8.03], [9.496, 4.577, 12.382], [7.592, 0.254, 5.221], [9.374, 8.46, 11.907], [3.555, 4.084, 7.975], [9.755, 2.112, 11.231], [5.047, 5.356, 9.948], [1.324, 5.961, 12.885], [0.981, 1.916, 14.529], [6.264, 4.364, 6.216], [6.414, 2.443, 10.864], [10.031, 0.028, 9.724], [3.93, 5.929, 12.292], [4.898, 4.13, 8.888], [0.787, 0.715, 17.509], [6.743, 2.852, 5.766], [3.355, 4.049, 6.349], [2.372, 1.124, 14.602], [0.94, 9.397, 7.599], [4.732, 4.597, 5.661], [8.635, 9.6, 5.748], [7.652, 8.517, 9.664], [4.546, 9.553, 19.973], [9.016, 7.268, 14.235], [5.098, 6.196, 16.56], [5.939, 4.014, 17.405], [9.622, 4.319, 16.535], [7.315, 0.807, 21.733], [2.017, 9.551, 19.767], [0.775, 2.553, 21.355], [7.315, 7.809, 21.745], [0.214, 6.01, 16.184], [7.314, 4.302, 21.739], [4.872, 4.307, 21.782], [4.187, 0.903, 16.05], [4.871, 7.801, 21.784], [4.55, 2.555, 19.968], [8.399, 7.705, 18.019], [8.322, 0.778, 18.242], [0.564, 4.244, 18.004], [8.012, 5.661, 15.938], [8.374, 2.61, 16.23], [6.02, 2.554, 21.362], [9.793, 9.553, 19.976], [4.332, 4.339, 16.093], [3.289, 2.638, 16.512], [7.087, 2.398, 17.719], [4.873, 0.806, 21.784], [7.266, 6.062, 19.784], [6.018, 9.553, 21.365], [0.764, 8.079, 17.441], [3.068, 7.618, 14.077], [8.536, 1.026, 14.961], [0.77, 6.054, 21.358], [1.667, 2.468, 17.668], [1.996, 9.656, 17.684], [3.199, 5.079, 14.679], [3.432, 7.804, 20.253], [6.014, 6.054, 21.365], [3.139, 9.616, 16.044], [0.628, 2.915, 15.829], [8.679, 7.805, 20.266], [3.313, 0.767, 18.141], [7.264, 9.555, 19.78], [6.921, 6.064, 17.578], [4.549, 6.056, 19.965], [10.127, 4.307, 21.786], [8.381, 4.368, 18.155], [2.068, 7.807, 21.731], [6.039, 0.721, 17.031], [9.795, 6.057, 19.972], [1.624, 6.097, 17.717], [7.371, 9.513, 17.661], [8.588, 9.589, 16.023], [3.435, 4.305, 20.25], [5.263, 2.353, 14.856], [7.03, 0.465, 13.888], [2.022, 2.556, 19.767], [5.908, 8.141, 17.624], [2.068, 4.301, 21.724], [2.707, 9.513, 13.891], [3.437, 0.804, 20.25], [8.683, 4.306, 20.265], [10.128, 0.805, 21.784], [9.797, 2.557, 19.972], [0.773, 9.551, 21.357], [3.222, 7.657, 18.062], [8.685, 0.805, 20.262], [2.068, 0.802, 21.721], [3.128, 4.748, 17.777], [9.955, 8.019, 15.83], [2.019, 6.06, 19.771], [10.126, 7.802, 21.789], [7.27, 2.56, 19.778], [0.342, 5.406, 11.884], [4.59, 0.054, 14.15], [0.556, 8.706, 14.307], [7.979, 6.158, 14.4], [7.48, 1.307, 10.317], [9.906, 8.126, 13.252], [0.77, 2.851, 13.216], [4.57, 7.478, 17.27]]}, "structure_after_r2SCAN": {"cell_angstrom": [10.5, 10.5, 27.0], "elements": "O O O O Si O O Si Si Si O O Si O O O O Si Si O O O O O Si Si O Si O O O O O Si Si Si O Si Si Si Si O O O O O O Si O O O O O O O O O O Si Si Si O O Si O O Si O O O Si O O O O O Hf O O Hf O O O O Hf O O O O O O O Hf O Hf O Hf O O Hf O O Hf Hf Hf Hf O Hf Hf O O Hf O O Hf O O O O O O Hf Hf O Hf O O O O O Hf Hf Hf O O Hf O Hf O O Hf O O O Be O O Be O Be O Be", "tags": "10110100000110001001000101100101011111111000110110010101111011101001000121111222212212211111221112221112111221121212212121112112121222221221122211111111", "positions_angstrom": [[2.586, 5.465, 10.122], [8.428, 9.501, 7.358], [1.258, 3.257, 9.374], [7.092, 5.37, 12.976], [6.46, 1.243, 5.881], [0.112, 5.452, 10.349], [7.334, 5.438, 5.598], [0.918, 10.482, 6.395], [5.293, 10.36, 8.126], [8.407, 6.592, 6.057], [3.147, 2.494, 5.964], [10.675, 0.592, 13.706], [8.844, 7.789, 10.441], [2.041, 4.934, 5.934], [6.105, 4.55, 7.848], [6.341, 0.931, 7.474], [4.708, 10.054, 9.676], [0.314, 2.493, 8.208], [7.405, 8.448, 8.053], [4.038, 7.638, 10.639], [0.814, 1.424, 7.118], [8.409, 8.034, 5.226], [5.873, 8.886, 7.665], [8.188, 6.311, 10.697], [0.693, 5.272, 6.802], [5.863, 1.275, 13.493], [5.691, 1.94, 12.039], [3.574, 0.929, 6.01], [9.287, 2.164, 8.601], [5.297, 2.696, 9.574], [3.861, 0.274, 7.485], [3.161, 9.734, 11.943], [2.281, 0.068, 5.497], [0.556, 9.261, 9.164], [7.894, 5.052, 11.64], [3.867, 6.044, 10.855], [7.346, 3.736, 10.887], [1.254, 5.029, 9.352], [9.104, 1.278, 9.967], [2.676, 6.046, 13.543], [3.525, 9.186, 10.461], [7.872, 6.982, 7.549], [10.147, 10.115, 5.447], [5.003, 0.852, 5.211], [9.082, 2.764, 13.824], [10.12, 7.975, 9.431], [0.218, 3.897, 7.467], [9.901, 3.034, 12.501], [2.033, 9.181, 9.804], [9.927, 5.966, 6.031], [1.153, 6.205, 8.03], [9.454, 4.59, 12.242], [7.592, 0.254, 5.221], [9.364, 8.41, 11.819], [3.555, 4.084, 7.975], [9.646, 2.059, 11.288], [5.035, 5.239, 10.069], [1.205, 5.912, 12.914], [1.208, 1.805, 14.049], [6.264, 4.364, 6.216], [6.46, 2.383, 10.675], [10.14, 0.036, 9.737], [3.794, 5.59, 12.428], [4.898, 4.13, 8.888], [0.809, 0.337, 17.101], [6.743, 2.852, 5.766], [3.355, 4.049, 6.349], [2.605, 1.038, 14.18], [0.94, 9.397, 7.599], [4.732, 4.597, 5.661], [8.635, 9.6, 5.748], [7.622, 8.55, 9.657], [4.635, 9.26, 19.566], [8.898, 7.075, 14.044], [5.211, 5.907, 16.154], [5.996, 3.773, 17.167], [9.66, 3.954, 15.981], [7.404, 0.514, 21.326], [2.106, 9.258, 19.36], [0.864, 2.26, 20.948], [7.404, 7.516, 21.337], [0.164, 5.697, 15.796], [7.403, 4.009, 21.332], [4.96, 4.014, 21.374], [4.259, 0.682, 15.699], [4.96, 7.508, 21.377], [4.639, 2.262, 19.561], [8.552, 7.469, 17.524], [8.365, 0.48, 17.887], [0.703, 3.929, 17.485], [8.002, 5.305, 15.55], [8.527, 2.159, 15.994], [6.109, 2.261, 20.954], [9.882, 9.26, 19.569], [4.445, 4.051, 15.837], [3.329, 2.394, 16.194], [7.143, 2.113, 17.345], [4.962, 0.513, 21.377], [7.355, 5.769, 19.377], [6.107, 9.26, 20.958], [0.906, 7.686, 17.071], [3.032, 7.568, 13.895], [8.948, 0.746, 14.635], [0.858, 5.761, 20.95], [1.701, 2.108, 17.297], [2.056, 9.315, 17.295], [2.877, 5.196, 14.994], [3.521, 7.511, 19.846], [6.103, 5.762, 20.958], [3.135, 9.471, 15.632], [0.748, 2.484, 15.467], [8.768, 7.512, 19.859], [3.344, 0.456, 17.757], [7.353, 9.262, 19.373], [6.998, 5.727, 17.213], [4.638, 5.763, 19.558], [10.216, 4.014, 21.379], [8.488, 4.064, 17.724], [2.157, 7.514, 21.324], [6.059, 0.433, 16.76], [9.884, 5.764, 19.565], [1.796, 5.699, 17.142], [7.377, 9.3, 17.259], [8.64, 9.441, 15.666], [3.524, 4.012, 19.842], [5.426, 2.36, 14.72], [7.353, 0.667, 13.612], [2.11, 2.263, 19.36], [6.038, 7.802, 17.286], [2.157, 4.008, 21.317], [2.388, 9.374, 13.682], [3.526, 0.511, 19.843], [8.772, 4.013, 19.857], [10.217, 0.512, 21.377], [9.886, 2.264, 19.565], [0.862, 9.258, 20.95], [3.367, 7.402, 17.646], [8.774, 0.512, 19.854], [2.157, 0.509, 21.314], [3.345, 4.385, 17.611], [9.823, 7.618, 15.742], [2.108, 5.767, 19.364], [10.215, 7.509, 21.381], [7.359, 2.267, 19.371], [0.278, 5.475, 11.815], [4.933, 0.011, 13.931], [0.443, 8.507, 14.194], [7.883, 5.94, 14.098], [7.491, 1.184, 10.208], [9.798, 7.991, 13.165], [0.984, 2.936, 12.906], [4.699, 7.177, 16.888]]}, "run_times": ["melt and quench of 2 cells with the learned potential PET-MAD, 64 runs (152 atoms): 2,042 to 4,110 s each on 4 vCPUs (AMD EPYC, Intel Xeon).", "r²SCAN relaxation, 128 runs (152 atoms): 95 to 919 s each on 16 vCPUs (AMD EPYC, Intel Xeon).", "HSE06 single point, 4 runs (152 atoms): 384 to 696 s each on 16 vCPUs (AMD EPYC, Intel Xeon)."]}